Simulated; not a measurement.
{"formula": "Li4SeS", "space_group": "P4/mmm", "property": "band gap under pressure", "method": {"name": "r²SCAN, from cells of slightly less and more volume with the shape and atoms relaxed, at 0 K", "program": "dft", "known_error": "In our tests of r²SCAN on nine mostly stiff crystals without moments, the gap's dE/d ln V was on average 1.0 eV from the measured one and its dE/dP 7 meV per GPa, though a soft crystal's error per GPa can be many times that."}, "notes": ["The remaining notes are on the crystal's structure and ground state.", "The gap in r²SCAN is typically 20 to 30% too narrow, by our tests."], "caution": "Some of these results are doubtful; see the notes after them.", "values": {"gap_slope_with_pressure_meV_per_GPa": -24.2, "gap_slope_with_log_volume_eV": 0.93, "least_direct_gap_slope_with_log_volume_eV": 0.58, "hydrostatic_bulk_modulus_GPa": 38.6}, "structure": {"cell": {"a": 4.124, "c": 5.849}, "sites": [["Li", "4i", 0, 0.5, 0.2586], ["Se", "1a", 0, 0, 0], ["S", "1d", 0.5, 0.5, 0.5]], "relaxed_in": "r²SCAN", "starting_structure": "a calculated one from the Open Quantum Materials Database"}, "ground_state": {"method": "r²SCAN", "program": "dft", "energy_above_hull_meV_per_atom": 7, "band_gap_eV": 3.46, "magnetic_order": "none"}, "notes_on_the_results": {"notes": ["With 2% less and more volume (steps of 0.02 in ln V), and the shape and atoms relaxed, the pressure changes by +0.80 and −0.74 GPa, which is a bulk modulus of 38.6 GPa. Each 1% of volume changes a by 0.34% and c by 0.33%.", "The r²SCAN gap changes by −19 meV when squeezed and by +18 meV when stretched, so dE/d ln V is 0.93 eV and dE/dP is −24.2 meV per GPa.", "The least direct gap changes by −13 meV when squeezed and by +11 meV when stretched, so its dE/d ln V is 0.58 eV and its dE/dP is −15.1 meV per GPa.", "A slope of under 1 eV in the volume is within the method's error, so even its sign is unsure."]}, "run_times": {"this_property": ["r²SCAN relaxation in a fixed cell, 5 runs (6 atoms, 392 k-points): from 4 s (1 step) to 6 s (3 steps) on 4 vCPUs (AMD EPYC), summing to 25 s.", "r²SCAN single point with band energies, 3 runs (6 atoms, 96 k-points, bands at 64 k-points): 4 s each on 4 vCPUs (AMD EPYC), summing to 12 s.", "Together these used 2.5 vCPU-minutes."]}}